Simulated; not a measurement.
{"formula": "CrMnAl", "space_group": "I4mm", "property": "surface energy and work function", "of": {"face": "(0 0 1)", "terminations": ["Cr, with Mn at 1.35 Å beneath it as cut", "Al, with Mn at 1.48 Å beneath it as cut"]}, "method": {"name": "r²SCAN on a slab", "program": "dft", "known_error": "In our r²SCAN tests on four faces of Fe and Ni, work functions were 0.25 to 1.0 eV too low, and Fe's mean surface energy matched measurement; other magnets' are untested."}, "notes": ["The slab was started in the crystal's magnetic order, and no other was tried at the face.", "The surface stress is rough: in our test on one face of a metal, it went from 0.8 to 1.9 N/m with the mesh and the thickness.", "The moments are sizes, for each element's outermost atoms, however deep those lie. Each is within a sphere whose radius is about 0.4 of its atom's shortest bond, so a change in that bond at the face changes the value by that alone.", "The cut breaks 41.4 Cr–Al (2.68 Å), 10.4 Cr–Mn (3.01 Å) and 10.4 Mn–Al (2.88 Å) bonds per nm², for the two new faces together.", "The slab's two sides differ, so its energy and stress are their means, and any pair of numbers is in the order of the terminations.", "The slab is bare and stoichiometric. A learned potential (PET-OMat) chose its cut and starting positions, from which r²SCAN relaxed it, with its middle held. A reconstruction may have been missed, and no other thickness was tried.", "The remaining notes are on the crystal's structure and ground state.", "r²SCAN puts the magnetic metals Cr, Fe and Co too low in energy beside many of their compounds, so one that has been made can seem unstable, most of all where that element is among its competing phases.", "r²SCAN can give a metal moments that are too large, or that the real one lacks, and can choose the wrong order.", "r²SCAN's large moments on Cr or Mn made several metals' volumes over 5% too large in our tests."], "values": {"mean_surface_energy_J_per_m2": 1.78, "work_function_eV": [3.94, 4.04], "mean_tensile_surface_stress_averaged_over_directions_N_per_m": 2.5, "outer_atoms_move_out_from_slab_middle_A": [{"Cr": 0.0}, {"Al": -0.03}], "moment_within_spheres_of_topmost_atoms_μB": [{"Cr": 3.54, "Mn": 3.34}, {"Cr": 2.77, "Mn": 3.41}], "their_moment_within_spheres_in_the_crystal_μB": [{"Cr": 2.88, "Mn": 3.38}, {"Cr": 2.88, "Mn": 3.38}]}, "structure": {"cell": {"a": 3.107, "c": 8.731}, "sites": [["Cr", "2a", 0, 0, 0], ["Mn", "2a", 0, 0, 0.3448], ["Al", "2a", 0, 0, 0.6751]], "relaxed_in": "r²SCAN", "starting_structure": "a calculated one from the Alexandria database", "slab": {"atoms": 12, "thickness_A": 17.5, "surface_cell": {"a": 3.11, "b": 3.11, "gamma": 90.0}}}, "ground_state": {"method": "r²SCAN", "program": "dft", "energy_above_hull_meV_per_atom": 63, "magnetic_order": "antiferromagnetic"}, "run_times": {"this_property": ["The learned potential PET-OMat, first guess at the structure, which DFT may not use (6 atoms): 11 s on 4 vCPUs (AMD EPYC).", "The learned potential PET-OMat, screening and relaxations of candidate slabs, 3 runs (at most 96 atoms): from 23 s (1 face) to 1.7 min (12 faces) on 16 vCPUs (AMD EPYC), summing to 2.6 min.", "r²SCAN relaxation in a fixed cell, 4 runs (spin-polarised, cell with vacuum): from 12 s (12 atoms, 144 k-points, 4 steps) to 44 s (36 atoms, 45 k-points, 4 steps) on 16 vCPUs, summing to 2.0 min.", "r²SCAN single point, 7 runs (spin-polarised): from 14 s (6 atoms, 2,730 k-points) to 2.3 min (36 atoms, 91 k-points, cell with vacuum) on 16 vCPUs, summing to 7.4 min.", "Together these used 3.2 vCPU-hours.", "These runs were for 4 cuts of its faces together."]}}